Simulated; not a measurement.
{"formula": "C20H15Br2NO", "space_group": "P-1", "property": "effective masses", "method": {"name": "r²SCAN+rVV10 without spin–orbit coupling or phonons, as the bare bands' conductivity masses, averaged over each edge's carriers at 300 K", "program": "The DFT code and BoltzTraP2 26.3.1"}, "notes": ["A carrier's mass is the harmonic mean over directions.", "The distance to the next band is the least at one k-point, among the states within 0.1 eV of the edge.", "A density-of-states mass gives the effective density of states at 300 K, and can lie under the conductivity mass where a band isn't parabolic.", "Values are capped at 50 mₑ. A heavier mass is only rough, and the interpolation's noise can make it far too light.", "Coordinates of k are in the reciprocal axes of the conventional cell.", "The remaining notes are on the crystal's structure and ground state.", "In a crystal of molecules, the gap in r²SCAN+rVV10 was typically 35 to 45% narrower than by G₀W₀ in our tests."], "caution": "The crystal's structure or ground state is in some doubt; see the notes after the results.", "structure": {"cell": {"a": 7.572, "b": 8.051, "c": 14.516, "alpha": 80.87, "beta": 78.71, "gamma": 81.09}, "sites": [["C", "2i", -0.0405, 0.4543, 0.2142], ["C", "2i", -0.0308, 0.5543, 0.1264], ["C", "2i", 0.0122, 0.9539, 0.2554], ["C", "2i", 0.1647, 0.9302, 0.7394], ["C", "2i", 0.1174, 0.3802, 0.2474], ["C", "2i", 0.1371, 0.5838, 0.0724], ["C", "2i", 0.194, -0.0183, 0.8996], ["C", "2i", 0.2082, 0.5066, 0.5232], ["C", "2i", 0.213, 0.6795, 0.4974], ["C", "2i", 0.2552, 0.8983, 0.8191], ["C", "2i", 0.2956, 0.3958, 0.4597], ["C", "2i", 0.3205, 0.9383, 0.9611], ["C", "2i", 0.2867, 0.4065, 0.1924], ["C", "2i", 0.2949, 0.5112, 0.1057], ["C", "2i", 0.3063, 0.7397, 0.4094], ["C", "2i", 0.3874, 0.4519, 0.3692], ["C", "2i", 0.3916, 0.6275, 0.3463], ["C", "2i", 0.4276, 0.7949, 0.8328], ["C", "2i", 0.4624, 0.8265, 0.9208], ["C", "2i", 0.4538, 0.3157, 0.2245], ["H", "2i", -0.0036, 0.8277, 0.2418], ["H", "2i", 0.0588, 0.9427, 0.3226], ["H", "2i", 0.0697, 0.0678, 0.9113], ["H", "2i", 0.1543, 0.3909, 0.8998], ["H", "2i", 0.1151, 1.0036, 0.1982], ["H", "2i", 0.1713, 0.5681, 0.7437], ["H", "2i", 0.137, 0.4568, 0.5918], ["H", "2i", 0.1479, 0.7675, 0.5466], ["H", "2i", 0.1097, 0.2977, 0.3145], ["H", "2i", 0.1457, 0.6633, 0.0044], ["H", "2i", 0.3096, 0.982, 0.0289], ["H", "2i", 0.3167, 0.8736, 0.3898], ["H", "2i", 0.4045, 0.7494, 0.6679], ["H", "2i", 0.426, 0.5366, 0.065], ["H", "2i", 0.4191, 0.2285, 0.0488], ["O", "2i", 0.2251, 0.8681, 0.6637], ["N", "2i", 0.517, 0.667, 0.6901], ["Br", "2i", 0.288, 0.1613, 0.4993], ["Br", "2i", 0.477, 0.2773, 0.7697]], "relaxed_in": "r²SCAN+rVV10", "starting_structure": "a measured one from the Crystallography Open Database"}, "values": {"electron_mass_mₑ": 5.9, "electron_masses_by_direction_mₑ": {"at 3° from [1−10]": 2.7, "at 10° from [11−1]": 12, "at 5° from [111]": 18}, "electron_density_of_states_mass_mₑ": 5.0, "effective_density_of_conduction_states_at_300_K_per_cm3": 2.8e+20, "conduction_bottom_at": "zone-boundary point k = (0.5, 0, 0.5)", "distance_to_the_next_conduction_band_eV": 0.0, "hole_mass_mₑ": 19, "hole_masses_by_direction_mₑ": {"at 14° from [110]": 14, "at 17° from [1−10]": 15, "at 20° from the normal to the ab plane": "over 50"}, "hole_density_of_states_mass_mₑ": 7.9, "effective_density_of_valence_states_at_300_K_per_cm3": 5.6e+20, "valence_top_at": "zone-boundary point k = (0, 0.5, 0.5)", "distance_to_the_next_valence_band_eV": 0.02}, "ground_state": {"method": "r²SCAN+rVV10", "program": "dft", "energy_above_hull_meV_per_atom": 254, "magnetic_order": "none"}, "notes_on_the_results": {"notes": ["Holes, whose edge lies at the zone-boundary point k = (0, 0.5, 0.5): 13.5 mₑ at 14° from [110], 15.4 at 17° from [1−10] and 52 at 20° from the normal to the ab plane, with a harmonic mean of 19.0. Their density-of-states mass, with all bands and valleys, is 7.91 mₑ. At the edge's own wavevector, the next band lies 0.09 eV lower. Among the states within 0.1 eV of the edge, that vertical distance falls to about 0.02 eV.", "The remaining notes are on the crystal's structure and ground state.", "Its volume ends 6% smaller and its cell's a ends 7% shorter than in the measured structure from which it began. The calculation leaves out thermal and zero-point expansion."], "on_the_method": {"known_error": "We have no test on crystals of molecules or on bands as narrow as its electrons' and holes', whose masses depend strongly on the functional, and whose real carriers often hop as small polarons."}}, "run_times": {"this_property": ["r²SCAN+rVV10 single point with band energies, 4 runs (78 atoms, 18 k-points): from 41 s (bands at 38 k-points) to 3.0 min (bands at 320 k-points) on 16 vCPUs, summing to 5.9 min.", "BoltzTraP2, band interpolation and Boltzmann transport (78 atoms, 6 bands, 262 irreducible k-points): 2 s on 4 vCPUs (AMD EPYC).", "Together these used 95 vCPU-minutes."]}}